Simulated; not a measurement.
{"formula": "Li3Sc3HfSe8", "space_group": "R-3m", "property": "effective masses", "method": {"name": "r²SCAN without spin–orbit coupling or phonons, as the bare bands' conductivity masses, averaged over each edge's carriers at 300 K", "program": "The DFT code and BoltzTraP2 26.3.1", "known_error": "In our tests against HSE06 with spin–orbit coupling, r²SCAN's mean masses were 8% off for the electrons of 12 semiconductors and 13% off for the holes of nine, which were mostly too light."}, "notes": ["A carrier's mass is the harmonic mean over directions.", "The distance to the next band is the least at one k-point, among the states within 0.1 eV of the edge.", "Spin–orbit coupling splits a degenerate valence top, and can make the holes' density-of-states mass lighter.", "The remaining notes are on the crystal's structure and ground state.", "The gap in r²SCAN is typically 20 to 30% too narrow, by our tests.", "With spin–orbit coupling a gap in r²SCAN is usually too narrow, so it needn't be nearer the real one than the gap without."], "structure": {"cell": {"a": 7.69, "c": 19.313}, "sites": [["Li", "9d", 0.5, 0, 0.5], ["Sc", "9e", 0.5, 0, 0], ["Hf", "3a", 0, 0, 0], ["Se", "6c", 0, 0, 0.2531], ["Se", "18h", 0.165, 0.835, 0.0795]], "relaxed_in": "r²SCAN", "starting_structure": "a calculated one from the Alexandria database"}, "values": {"electron_mass_mₑ": 0.72, "electron_masses_by_direction_mₑ": {"in the ab plane": 0.6, "along c": 1.1}, "electron_density_of_states_mass_mₑ": 0.85, "effective_density_of_conduction_states_at_300_K_per_cm3": 2e+19, "conduction_bottom_at": "Γ", "distance_to_the_next_conduction_band_eV": 0.03, "hole_mass_mₑ": 0.53, "hole_masses_by_direction_mₑ": {"in the ab plane": 0.37, "along c": 3.3}, "hole_density_of_states_mass_mₑ": 1.3, "effective_density_of_valence_states_at_300_K_per_cm3": 3.8e+19, "valence_top_at": "Γ", "distance_to_the_next_valence_band_eV": 0.0}, "ground_state": {"method": "r²SCAN", "program": "dft", "energy_above_hull_meV_per_atom": 1, "magnetic_order": "none"}, "notes_on_the_results": {"notes": ["Two bands meet at the valence top, to within 5 meV."]}, "run_times": {"this_property": ["r²SCAN single point with band energies, 2 runs (15 atoms, 3×3×3 k-mesh): 12 s (bands at 1 k-point) and 23 s (bands at 28 k-points) on 4 vCPUs (Intel Xeon).", "r²SCAN single point with band energies, 5 runs (15 atoms, 3×3×3 k-mesh): from 10 s (bands at 219 k-points) to 37 s (bands at 320 k-points) on 16 vCPUs, summing to 2.0 min.", "BoltzTraP2, band interpolation and Boltzmann transport (15 atoms, 6 bands, 581 irreducible k-points): 26 s on 4 vCPUs (AMD EPYC).", "Together these used 36 vCPU-minutes."]}}